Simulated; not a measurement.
{"formula": "GaS", "space_group": "P6_3/mmc", "property": "sound speeds, the Debye temperature, and rough estimates of the thermal conductivity", "method": {"name": "Christoffel's equation for sound, starting from the crystal as relaxed in r²SCAN", "program": "VASP 6.6.1", "run_in": "r²SCAN", "by_quantity": ["Debye temperature, longitudinal speed of sound, transverse speed of sound: r²SCAN, from the elastic constants"], "in_general": "The elastic constants, from strained cells in the ground state's own method, give the speeds and the Debye temperature. Cahill's model gives the conductivity of a glass, and Slack's formula a rough one for the crystal, with no scattering calculated and the anharmonicity guessed from Poisson's ratio. In our test on 51 measured crystals, with r²SCAN's elastic constants, Slack's was typically off by a factor of 2.6, either way. The ground state's own program gives the stresses. Our own scripts fit the elastic constants to them, and apply the published formulas.", "caveats": ["r²SCAN has no long-range dispersion forces, so any speed that rests on contacts between neutral layers, chains or molecules is unsure."]}, "notes": ["r²SCAN has no long-range dispersion forces, so any speed that rests on contacts between neutral layers, chains or molecules is unsure."], "values": {"longitudinal_sound_speed_of_a_polycrystal_in_km/s": 3.56, "shear_sound_speed_of_a_polycrystal_in_km/s": 2.14, "Debye_mean_of_the_sound_speeds_in_km/s": 1.83, "highest_sound_speed_in_any_direction_in_km/s": 5.62, "lowest_sound_speed_in_any_direction_in_km/s": 1.19, "acoustic_impedance_of_a_polycrystal_in_MRayl": 13.3, "Debye_temperature_from_the_elastic_constants_in_K": 193, "least_lattice_thermal_conductivity_at_300_K_by_Cahill's_model_in_W/(m_K)": 0.52, "lattice_thermal_conductivity_at_300_K_by_Slack's_formula_in_W/(m_K)": 1.5}, "structure": {"cell": {"a": 3.595, "c": 16.193}, "sites": [["Ga", "4f", "1/3", "2/3", 0.1746], ["S", "4f", "1/3", "2/3", 0.6086]], "relaxed_in": "r²SCAN", "starting_structure": "a measured one from the Crystallography Open Database"}, "notes_on_the_results": {"notes": ["Sound, from the elastic constants by VASP's r²SCAN: in a polycrystal 3.56 km/s lengthwise and 2.14 in shear, from a bulk modulus of 24.4 GPa, a shear modulus of 17.0 GPa and a density of 3.73 g/cm³. Its acoustic impedance is 13.3 MRayl.", "The three waves' speeds in km/s are 5.62, 3.43 and 1.19 along a; 1.89, 1.19 and 1.19 along c. Over all directions they range from 1.19 to 5.62.", "Debye temperature: 193 K, from a mean speed of 1.83 km/s, which is over the single crystal's directions and weights the slowest waves most.", "Cahill's model gives 0.52 W/(m K) at 300 K for the conductivity that its lattice would have as a glass, which is roughly the least that it could have.", "Slack's formula gives 1.5 W/(m K) at 300 K, for 8 atoms in the primitive cell and a Grüneisen parameter of 1.35, which is only guessed from Poisson's ratio, 0.22. No scattering of phonons was calculated."]}, "run_times": {"this_calculation": ["The learned potential PET-OMat, finite-difference Hessian to precondition DFT's relaxation, 5 runs (8 atoms): 7 to 10 s each on 4 vCPUs (AMD EPYC), summing to 41 s.", "VASP, r²SCAN relaxation in a fixed cell for the elastic constants, 3 runs (8 atoms, 128 k-points): from 9.2 min (2 steps) to 14 min (3 steps) on 4 vCPUs (AMD EPYC), summing to 33 min.", "VASP, r²SCAN relaxation in a fixed cell for the elastic constants, 2 runs (8 atoms, 128 k-points, 7 steps): 18 to 24 min each on 16 vCPUs (AMD EPYC).", "Together these used 14 vCPU-hours."]}}